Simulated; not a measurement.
{"formula": "Cd4B6O13", "space_group": "I-43m", "property": "electric field gradients and quadrupole couplings", "method": {"name": "r²SCAN", "program": "dft", "known_error": "In our tests on 74 crystals, 83 quadrupole couplings of various elements lay typically 10% from the measured ones, and within 25% four times in five, though small ones can be far off."}, "notes": ["The gradients are for atoms at rest. Vzz is the tensor's principal value of largest size. A coupling is the size of eQVzz/h, for the isotope's tabulated quadrupole moment Q (Stone, IAEA, INDC(NDS)-0833, 2021). A site's number counts its element's sites in the structure's order.", "The remaining notes are on the crystal's structure and ground state.", "The gap in r²SCAN is typically 20 to 30% too narrow, by our tests."], "structure": {"cell": {"a": 7.806}, "sites": [["Cd", "8c", 0.1586, 0.1586, 0.1586], ["B", "12d", 0.25, 0.5, 0], ["O", "2a", 0, 0, 0], ["O", "24g", 0.1462, 0.1462, 0.4387]], "relaxed_in": "r²SCAN", "starting_structure": "a calculated one from the Materials Project"}, "values": {"sites": {"Cd": {"Vzz_1e21_V_per_m2": -8.82, "asymmetry": 0.0}, "B": {"Vzz_1e21_V_per_m2": -0.179, "asymmetry": 0.0, "Vzz_axis": "along ⟨100⟩", "isotope": "11B", "quadrupole_coupling_size_MHz": 0.176, "highest_NQR_line_MHz": 0.088}, "O1": {"Vzz_1e21_V_per_m2": 0.0}, "O2": {"Vzz_1e21_V_per_m2": 9.28, "asymmetry": 0.74, "isotope": "17O", "quadrupole_coupling_size_MHz": 5.74, "highest_NQR_line_MHz": 1.59}}}, "ground_state": {"method": "r²SCAN", "program": "dft", "energy_above_hull_meV_per_atom": 24, "magnetic_order": "none"}, "notes_on_the_results": {"notes": ["Among the atoms of B, Vzz lies along 3 different directions.", "By Löwdin's projections, B's p orbital along the axis of Vzz holds 0.59 electrons, and the two across it 0.60 each on average. These counts move charge from anions to cations, so they compare only between sites with like neighbours, and to about 0.03 electron. In our tests an imbalance of under 0.2 electron followed the gradient poorly."]}, "run_times": {"this_property": ["r²SCAN single point with electric field gradients (23 atoms, 6×6×6 k-mesh): 22 s on 4 vCPUs (Intel Xeon).", "r²SCAN single point (23 atoms, 6×6×6 k-mesh): 32 s on 4 vCPUs (Intel Xeon).", "Together these used 3.6 vCPU-minutes."]}}